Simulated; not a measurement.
{"formula": "GeSeS", "space_group": "P2_1/c", "property": "pair of antisites", "of": {"defect": "S and Se on each other's sites", "charge": 0}, "method": {"name": "r²SCAN+rVV10 supercell, relaxed in a fixed cell", "program": "dft", "known_error": "It wasn't checked against measurement; in our tests larger cells changed it by up to 0.52 eV, and may change it by more where the two atoms aren't neighbours or leave their sites."}, "notes": ["Two nearby atoms of unlike elements, from among S and Se, were exchanged in a supercell of 72 atoms that repeats every 12.6 Å, and all atoms were relaxed in the fixed cell.", "Only the neutral defect was calculated, though in a crystal with a gap a charged one may cost less.", "The remaining notes are on the crystal's structure and ground state.", "The gap in r²SCAN+rVV10 is typically 20 to 30% too narrow, by our tests."], "structure": {"cell": {"a": 6.207, "b": 8.434, "c": 5.989, "beta": 99.86}, "sites": [["Ge", "4e", 0.1269, 0.1388, 0.1275], ["Se", "4e", 0.2529, 0.6076, 0.5073], ["S", "4e", 0.2533, 0.1385, 0.4985]], "relaxed_in": "r²SCAN+rVV10", "starting_structure": "a calculated one, made by putting other elements into a structure from the Materials Project or the Crystallography Open Database and relaxing it with the learned potential PET-OMat"}, "values": {"energy_to_exchange_two_nearby_atoms_eV": 0.05}, "ground_state": {"method": "r²SCAN+rVV10", "program": "dft", "energy_above_hull_meV_per_atom": 7, "magnetic_order": "none"}, "notes_on_the_results": {"notes": ["The cheapest pair is S–Se (3.60 Å), whose exchange takes 0.05 eV.", "The mean distance to the atoms that were nearest to each site goes from 2.23 to 2.35 Å with Se on S's site (2 Ge) and from 2.37 to 2.24 Å with S on Se's site (2 Ge).", "The crystal's gap in r²SCAN+rVV10 is 1.96 eV, and the swap leaves no level deep in it, and no free electrons or holes.", "A learned potential (PET-OMat) gave DFT its first guesses, and found no other low minimum by pushing the atoms around this pair, leaving aside any in which it goes back. Also relaxed: S–Se (3.89 Å), at the same energy; S–Se (3.74 Å), at the same energy; S–Se (3.98 Å), at the same energy; S–Se (3.69 Å), 0.01 eV higher; S–Se (3.80 Å), 0.01 eV higher; S–Se (3.96 Å), 0.01 eV higher. The relaxation kept any symmetry that the pair has, which may be all that stops its atoms from going back."]}, "run_times": {"this_property": ["The learned potential PET-OMat, relaxations of a supercell with an antisite pair (72 atoms, 7 defect positions): 29 s on 16 vCPUs (AMD EPYC).", "r²SCAN+rVV10 relaxation in a fixed cell, 8 runs (72 atoms, 4 k-points): from 32 s (4 steps) to 49 s (5 steps) on 16 vCPUs (AMD EPYC), summing to 5.2 min.", "r²SCAN+rVV10 single point, 21 runs (72 atoms): from 29 s to 69 s (both of those: 4 k-points, spin-polarised) on 16 vCPUs, summing to 17 min.", "r²SCAN+rVV10 single point, 2 runs (12 atoms): 9 s (24 k-points) and 16 s (72 k-points) on 4 vCPUs (AMD EPYC).", "Together these used 6.1 vCPU-hours.", "Its runs, timed or not, include those on the perfect crystal."]}}